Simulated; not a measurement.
{"formula": "RhSi3P3", "space_group": "P2_1", "property": "Seebeck coefficient against doping and temperature", "of": {"carriers": "holes"}, "method": {"name": "Boltzmann equation at a constant relaxation time, on HSE06's bands with spin–orbit coupling, as our own script fitted them to its levels and r²SCAN's", "program": "The DFT code and BoltzTraP2 26.3.1", "known_error": "In our only tests with gaps over 1 eV in r²SCAN, on three oxides and TiCoSb, whose gaps reach 2.2 eV, it fell short of all 14 measured coefficients, typically by a third. Our checks add no k-points between the lines that a note describes, so a value can occasionally be off by several times what they show, above all where many bands cross near an edge, as in a supercell."}, "notes": ["Each mass is that of one parabolic band with as many holes and the same conductivity or Seebeck coefficient.", "The values without an axis are for grains of all orientations side by side. In so low a symmetry the axes are the conductivity's principal ones, which are found anew at each doping and temperature.", "While one sign of carrier conducts, the coefficient depends on how the relaxation time changes with energy, and not on its length. The second set of values has scattering in proportion to the density of states, which in doped crystals missed measurements by more, nearly always falling short, and sometimes had the wrong sign.", "The highest power factor is sought among the dopings of 10¹⁷ to 10²¹ per cm³ that give the coefficient the carriers' own sign, and leave the Fermi level within 0.5 eV of the gap.", "Doping only moves the Fermi level in the static crystal's bands, which is crude at 10²¹ per cm³. Phonon drag and polarons are left out, and whether the crystal can be so doped or so heated isn't calculated.", "The remaining notes are on the crystal's structure and ground state.", "The gap in r²SCAN is typically 20 to 30% too narrow, by our tests."], "caution": "The crystal's structure or ground state is in some doubt; see the notes after the results.", "structure": {"cell": {"a": 6.065, "b": 5.865, "c": 13.061, "beta": 90.02}, "sites": [["Rh", "2a", 0.012, 0, 0.3795], ["Rh", "2a", 0.4849, 0.0705, 0.8796], ["Si", "2a", 0.0626, 0.531, 0.9299], ["Si", "2a", 0.0849, 0.3751, 0.4515], ["Si", "2a", 0.1604, 0.5019, 0.1821], ["Si", "2a", 0.3739, 0.9655, 0.715], ["Si", "2a", 0.3719, 0.9456, 0.4279], ["Si", "2a", 0.4683, 0.9487, 0.1727], ["P", "2a", 0.0305, 0.1123, 0.6747], ["P", "2a", 0.1133, 0.1436, 0.9267], ["P", "2a", 0.1304, 0.1136, 0.2111], ["P", "2a", 0.3589, 0.5785, 0.6814], ["P", "2a", 0.4034, 0.6869, 0.9476], ["P", "2a", 0.4386, 0.5535, 0.4301]], "relaxed_in": "r²SCAN", "starting_structure": "a guess, made by putting other elements into another crystal's structure, and relaxing or resizing it with learned potentials"}, "values": {"net_doping_per_cm3": [1e+18, 1e+19, 1e+20, 1e+21], "seebeck_coefficient_microvolt_per_K": {"300 K": [572, 375, 183, 47], "600 K": [654, 456, 260, 91], "900 K": [701, 503, 306, 123]}, "seebeck_coefficient_with_scattering_by_density_of_states_microvolt_per_K": {"300 K": [530, 332, 144, 9], "600 K": [604, 406, 210, 38], "900 K": [648, 449, 252, 68]}, "seebeck_coefficient_by_axis_microvolt_per_K": {"best conducting": {"300 K": [571, 373, 180, 42], "600 K": [647, 448, 253, 83], "900 K": [693, 495, 298, 116]}, "second": {"300 K": [581, 384, 199, 57], "600 K": [680, 482, 287, 107], "900 K": [723, 524, 327, 135]}, "third": {"300 K": [564, 366, 168, 40], "600 K": [632, 434, 239, 83], "900 K": [688, 490, 294, 128]}}, "conductivity_over_relaxation_time_1e18_per_ohm_m_s": {"300 K": [0.038, 0.38, 3.8, 31], "600 K": [0.035, 0.35, 3.4, 27], "900 K": [0.029, 0.29, 2.9, 24]}, "conductivity_over_relaxation_time_by_axis_1e18_per_ohm_m_s": {"best conducting": {"300 K": [0.079, 0.79, 7.9, 57], "600 K": [0.07, 0.69, 6.8, 50], "900 K": [0.057, 0.57, 5.5, 43]}, "second": {"300 K": [0.024, 0.25, 2.5, 30], "600 K": [0.026, 0.26, 2.6, 26], "900 K": [0.025, 0.25, 2.5, 23]}, "third": {"300 K": [0.011, 0.11, 1.1, 6.1], "600 K": [0.009, 0.09, 0.85, 5.6], "900 K": [0.007, 0.069, 0.67, 5.0]}}, "undoped_seebeck_coefficient_microvolt_per_K": {"900 K": -62}, "undoped_seebeck_coefficient_with_scattering_by_density_of_states_microvolt_per_K": {"900 K": 3}, "undoped_seebeck_coefficient_by_axis_microvolt_per_K": {"best conducting": {"900 K": -28}, "second": {"900 K": -19}, "third": {"900 K": -369}}, "undoped_conductivity_over_relaxation_time_1e18_per_ohm_m_s": {"900 K": 0.00026}, "undoped_conductivity_over_relaxation_time_by_axis_1e18_per_ohm_m_s": {"best conducting": {"900 K": 0.00049}, "second": {"900 K": 0.00021}, "third": {"900 K": 8.3e-05}}, "undoped_carriers_of_each_sign_per_cm3": {"900 K": 4200000000000000.0}, "fermi_level_below_the_valence_band_top_eV": {"300 K": [-0.11, -0.05, 0.03, 0.18], "600 K": [-0.27, -0.15, -0.02, 0.16], "900 K": [-0.46, -0.28, -0.1, 0.13]}, "conductivity_mass_in_electron_masses": {"300 K": [0.74, 0.74, 0.73, 0.91], "600 K": [0.81, 0.81, 0.82, 1.0], "900 K": [0.96, 0.96, 0.98, 1.2]}, "seebeck_mass_in_electron_masses": {"300 K": [1.8, 1.8, 1.8, 1.6], "600 K": [1.7, 1.7, 1.7, 1.6], "900 K": [1.7, 1.7, 1.7, 1.6]}, "highest_power_factor_over_relaxation_time_1e10_W_per_m_K2_s": {"300 K": 13, "600 K": 29, "900 K": 40}, "doping_at_that_power_factor_per_cm3": {"300 K": 2e+20, "600 K": 3e+20, "900 K": 5e+20}, "seebeck_coefficient_at_that_power_factor_microvolt_per_K": {"300 K": 148, "600 K": 163, "900 K": 174}, "gap_of_these_bands_eV": 1.76}, "ground_state": {"method": "r²SCAN", "program": "dft", "energy_above_hull_meV_per_atom": 26, "magnetic_order": "none"}, "notes_on_the_results": {"notes": ["The bands are r²SCAN's, corrected by a fit to HSE06's own levels at 35 k-points. Near the edges the fit misses a point that is left out of it by about 4 meV, on average.", "The bands have a gap of 1.76 eV, against a gap of 1.41 eV in r²SCAN with spin–orbit coupling.", "The sums count the calculated bands' states within 1.2 eV of the band edges, with BoltzTraP2's limit on the Fermi function's argument (fd._FD_XMAX) set to 60. For the second set, our script finds the mean squared velocity at each energy in bins of 0.005 meV, on up to eight randomly shifted k-meshes.", "BoltzTraP2 interpolated the bands from 2,500 k-points that symmetry leaves distinct, and misses further points near the edges by about 2 meV. The crystal's lattice planes lie up to 13.1 Å apart, so each k-point near a band edge was put on a line of 16 across the zone, at right angles to those planes. As a check, the sums were repeated with lines of half as many, and with a Fourier series that is smoother from one line to the next, each time with other random shifts. That changes the given tables of Seebeck coefficients and conductivities by 4% or less, with a coefficient's size taken as at least 86 μV/K and at most 500.", "The undoped values hang on the gap, and the coefficient above all on the assumption that electrons and holes have the same relaxation time. At 900 K the two sets disagree even in its sign, so the bands alone don't settle it. At 900 K they hold only for a perfect crystal, since a real one's defects can outnumber so few carriers. At 300 and 600 K so few carriers cross the gap that they aren't given.", "The remaining notes are on the crystal's structure and ground state.", "The crystal lies 26 meV per atom above another structure of this formula, one from our own calculations in space group Cm."]}, "run_times": {"this_property": ["r²SCAN+SOC single point with band energies, 14 runs (28 atoms, 24 k-points): from 32 s (bands at 5 k-points) to 3.2 min (bands at 77 k-points) on 16 vCPUs, summing to 25 min.", "Gaussian-process model of a hybrid's correction to the bands, 3 runs: 9 to 12 s each on 4 vCPUs (AMD EPYC), summing to 30 s.", "HSE06+SOC single point with band energies, 3 runs (28 atoms, 8 k-points, light settings): from 1.8 min (bands at 9 k-points) to 7.0 min (bands at 12 k-points) on 32 vCPUs, summing to 12 min.", "r²SCAN+SOC single point with band energies, 23 runs (28 atoms, 24 k-points): from 96 s to 14 min (both of those: bands at 79 k-points) on 16 vCPUs (Intel Xeon), summing to 1.8 h.", "BoltzTraP2, band interpolation and Boltzmann transport, 3 runs (28 atoms, 38 bands): from 90 s (1,452 irreducible k-points) to 2.0 min (2,500 irreducible k-points) on 4 vCPUs, summing to 5.5 min.", "Together these used 42 vCPU-hours."]}}